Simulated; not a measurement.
{"formula": "Pt12Si5", "space_group": "I4/m", "property": "core-level shift in X-ray photoemission", "of": {"line": "Pt 4f", "reference": "platinum, in space group 225"}, "method": {"name": "r²SCAN without spin–orbit coupling, with a core electron lifted to the Fermi level on one atom in a supercell of 51 atoms, and the valence electrons relaxed (ΔSCF). Our own script subtracts the reference crystal's result", "program": "VASP 6.6.1", "known_error": "In our tests on 43 lines of metals it missed the measured shifts by 0.3 eV on average, and Pd's and Pt's in intermetallics were about 0.6 too high."}, "notes": ["The sites of Pt are numbered as the structure lists them, and a value without a site is the mean over its atoms.", "A positive shift is a higher binding energy than the reference's. The initial-state part is from the level's depth in the ground state, and the screening part is positive where the hole is screened less well than in the reference. Satellites, vibrations and surfaces are left out.", "The level's depth is from the crystal's own cell, and the screening part from two runs of the supercell with the same settings, with the hole and without. There the hole's atom is a species of its own, and the others may have softer PAW files.", "The reference was calculated at its measured structure.", "The remaining notes are on the crystal's structure and ground state.", "A real form can lie above another if it is made at high pressure or temperature. DFT can also misrank two forms, as r²SCAN puts rutile above anatase, and hcp Co above bcc."], "caution": "The crystal's structure or ground state is in some doubt; see the notes after the results.", "values": {"binding_energy_from_the_fermi_level_eV": 71.83, "binding_energy_shift_eV": 0.76, "initial_state_part_eV": 0.16, "screening_part_eV": 0.6, "binding_energy_from_the_fermi_level_by_site_eV": {"Pt1": 71.64, "Pt2": 71.93}, "binding_energy_shift_by_site_eV": {"Pt1": 0.57, "Pt2": 0.86}, "initial_state_part_by_site_eV": {"Pt1": -0.03, "Pt2": 0.25}, "screening_part_by_site_eV": {"Pt1": 0.59, "Pt2": 0.61}, "counted_from": "the Fermi level", "reference_counted_from": "the Fermi level"}, "structure": {"cell": {"a": 9.53, "c": 5.527}, "sites": [["Pt", "8h", 0.0552, 0.3674, 0], ["Pt", "16i", 0.1217, 0.8255, 0.2499], ["Si", "2a", 0, 0, 0], ["Si", "8h", 0.1967, 0.5768, 0]], "relaxed_in": "r²SCAN", "starting_structure": "a calculated one from the Materials Project"}, "ground_state": {"method": "r²SCAN", "program": "our DFT code", "energy_above_hull_meV_per_atom": 122, "magnetic_order": "none"}, "notes_on_the_results": {"notes": ["The remaining notes are on the crystal's structure and ground state.", "Another structure of this formula, one from the Materials Project in space group P4/n, lies 30 meV per atom below the crystal."]}, "run_times": {"this_property": ["VASP, r²SCAN ground state with its core levels, 2 runs: 17 s (1 atom, 24×24×24 k-mesh) and 4.3 min (17 atoms, 360 k-points) on 16 vCPUs (AMD EPYC).", "VASP, r²SCAN ΔSCF core-level binding energy from a ground state and a core-hole run, 3 runs: from 4.8 min (27 atoms, 4×4×4 k-mesh) to 14 min (51 atoms, 32 k-points) on 16 vCPUs, summing to 26 min.", "Together these used 8.1 vCPU-hours.", "Its runs, timed or not, include those on its reference."]}}